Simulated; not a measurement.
{"formula": "C11H15ClN2O3S", "space_group": "P-1", "property": "relaxed structure and formation energy", "method": {"name": "r²SCAN+rVV10", "program": "dft", "known_error": "On molecular and organic crystals with hydrogen in our tests, none with a Hubbard U, it put 14 formation energies 0.1 eV per atom below their measured enthalpies, and made volumes 5% too small, on average. Its competing phases and elements may have used any of our builds. Put on one zero, their energies agreed within 0.13 meV per atom in nine of ten, but about one magnetic run in fifty ended in another state."}, "notes": ["The hull is built from a list of measured and predicted phases of these elements, in the same method. Most of those were relaxed by a learned potential and then loosely by DFT, which in a few left the potential's cell as it was.", "The formation energy leaves out zero-point energy, which matters with so much hydrogen, and in our tests those of compounds rich in N–H bonds lay 0.06 to 0.19 eV per atom below their measured enthalpies.", "The cohesive energy is relative to free atoms, and not to free molecules.", "An organic compound can lie far above the hull and still keep, since its bonds change only over high barriers.", "The groups are judged by their atoms' distances, and leave out bonds to metals.", "A label such as C1 counts that element's sites, in the structure's order.", "The formation energy is relative to graphite, H₂ molecules, O₂ molecules, N₂ molecules, orthorhombic S₈ and Cl₂ molecules.", "Our list of phases has no other structure of this formula, so none was compared.", "In a crystal of molecules, the gap in r²SCAN+rVV10 was typically 35 to 45% narrower than by G₀W₀ in our tests."], "values": {"formation_energy_eV_per_atom": -0.291, "energy_above_hull_meV_per_atom": 202, "cohesive_energy_eV_per_atom": 4.61, "band_gap_eV": 3.67, "gap_is_direct": false, "least_direct_gap_eV": 3.71, "density_g_per_cm3": 1.56, "volume_Å3_per_atom": 9.4, "magnetic_order": "none", "covalent_groups_of_non_metals_per_formula_unit": {"C11H15ClN2O3S": 1}, "dimensions_of_bonding": 0, "is_polar": false, "nearest_neighbours_Å": {"H–N": 1.02, "C–H": 1.08, "C–O": 1.23, "C–N": 1.36, "C–C": 1.38, "O–S": 1.45, "C–Cl": 1.82}, "neighbours": {"C1": "1 O at 1.23 Å, 1 N at 1.36 Å and 1 C at 1.51 Å", "C2, C6, C8 and C11": "1 H at 1.08 Å and 2 C at 1.38 to 1.40 Å (C–C–C 119 to 121°)", "C3": "1 N at 1.40 Å and 2 C at 1.40 Å", "C4, C5 and C9": "2 H at 1.09 to 1.10 Å (106 to 107° apart) and 2 C at 1.51 to 1.52 Å (C–C–C 112 to 113°)", "C7": "2 H at 1.09 Å (109° apart), 1 C at 1.51 Å and 1 Cl at 1.82 Å (C–C–Cl 112°)", "C10": "2 C at 1.39 Å (120° apart) and 1 S at 1.77 Å", "H1, H2, H3, H5, H6, H7, H8, H10, H11, H13, H14 and H15": "1 C at 1.08 to 1.10 Å", "H4, H9 and H12": "1 N at 1.02 to 1.03 Å, facing 1 O at 1.79 to 1.95 Å (N–H···O 164 to 172°)", "O1": "1 C at 1.23 Å", "O2 and O3": "1 S at 1.45 Å", "N1": "1 H at 1.02 Å and 2 C at 1.36 and 1.40 Å (C–N–C 127°)", "N2": "2 H at 1.02 and 1.03 Å (116° apart) and 1 S at 1.61 Å", "S": "2 O at 1.45 Å (119° apart), 1 N at 1.61 Å and 1 C at 1.77 Å", "Cl": "1 C at 1.82 Å"}, "lowest_mixture_of_other_formulas": [{"formula": "C", "share_of_atoms": 0.326}, {"formula": "H2O", "space_group": "R-3", "share_of_atoms": 0.273, "formation_energy_eV_per_atom": -1.067, "structure_is_from": "the Materials Project"}, {"formula": "NH4Cl", "space_group": "P-43m", "share_of_atoms": 0.182, "formation_energy_eV_per_atom": -0.706, "structure_is_from": "the Materials Project"}, {"formula": "(NH4)2S", "space_group": "Fm-3m", "share_of_atoms": 0.125, "formation_energy_eV_per_atom": -0.377, "structure_is_from": "OQMD"}, {"formula": "(NH4)2S5", "space_group": "P2_1/c", "share_of_atoms": 0.057, "formation_energy_eV_per_atom": -0.3, "structure_is_from": "the Materials Project"}, {"formula": "CH4", "space_group": "I-43m", "share_of_atoms": 0.038, "formation_energy_eV_per_atom": -0.258, "structure_is_from": "the Materials Project"}], "energy_above_that_mixture_meV_per_atom": 202}, "structure": {"cell": {"a": 8.347, "b": 8.444, "c": 10.254, "alpha": 75.62, "beta": 85.82, "gamma": 62.54}, "sites": [["C", "2i", -0.0034, 0.1259, 0.0978], ["C", "2i", 0.0638, 0.4424, 0.8061], ["C", "2i", 0.1077, 0.315, 0.9316], ["C", "2i", 0.1436, 0.0195, 0.7178], ["C", "2i", 0.1727, 0.8888, 0.8559], ["C", "2i", 0.1906, 0.4931, 0.7409], ["C", "2i", 0.2796, 0.1821, 0.5408], ["C", "2i", 0.2796, 0.2427, 0.9933], ["C", "2i", 0.3101, 0.0443, 0.6743], ["C", "2i", 0.3627, 0.4166, 0.8016], ["C", "2i", 0.4053, 0.2941, 0.9278], ["H", "2i", 0.0715, 0.4963, 0.2391], ["H", "2i", 0.0304, 0.1535, 0.7198], ["H", "2i", 0.105, 0.9684, 0.6436], ["H", "2i", 0.1531, 0.6506, 0.0525], ["H", "2i", 0.1549, 0.5939, 0.6449], ["H", "2i", 0.1641, 0.3148, 0.5412], ["H", "2i", 0.2117, 0.9388, 0.931], ["H", "2i", 0.2834, 0.7519, 0.8579], ["H", "2i", 0.2531, 0.805, 0.2798], ["H", "2i", 0.3133, 0.15, 0.092], ["H", "2i", 0.3488, 0.0962, 0.7484], ["H", "2i", 0.373, 0.6837, 0.4333], ["H", "2i", 0.3984, 0.2017, 0.5113], ["H", "2i", 0.4249, 0.9127, 0.67], ["H", "2i", 0.4633, 0.7593, 0.0236], ["O", "2i", 0.1472, 0.0108, 0.1491], ["O", "2i", 0.3736, 0.515, 0.1684], ["O", "2i", 0.4377, 0.6412, 0.6174], ["N", "2i", 0.0267, 0.7294, 0.0078], ["N", "2i", 0.3271, 0.6796, 0.3453], ["S", "2i", 0.4709, 0.5226, 0.2759], ["Cl", "2i", 0.2272, 0.1097, 0.4038]], "relaxed_in": "r²SCAN+rVV10", "before_relaxation": {"source": "a measured one from the Crystallography Open Database", "space_group": "P-1", "cell": {"a": 8.487, "b": 8.773, "c": 10.457, "alpha": 73.71, "beta": 85.28, "gamma": 63.39}, "sites": [["C", "2i", 0.0031, 0.1284, 0.099], ["C", "2i", 0.0787, 0.4371, 0.8092], ["C", "2i", 0.1177, 0.3129, 0.933], ["C", "2i", 0.1398, 0.0164, 0.7196], ["C", "2i", 0.1648, 0.8843, 0.8549], ["C", "2i", 0.2041, 0.4855, 0.7445], ["C", "2i", 0.2774, 0.1762, 0.5441], ["C", "2i", 0.2858, 0.2419, 0.9932], ["C", "2i", 0.3041, 0.0387, 0.6751], ["C", "2i", 0.3729, 0.4098, 0.803], ["C", "2i", 0.4099, 0.2912, 0.9277], ["H", "2i", 0.034, 0.5116, 0.2306], ["H", "2i", 0.0455, 0.1305, 0.7229], ["H", "2i", 0.1036, 0.9776, 0.6539], ["H", "2i", 0.123, 0.665, 0.042], ["H", "2i", 0.1759, 0.5688, 0.6616], ["H", "2i", 0.1842, 0.289, 0.5511], ["H", "2i", 0.2072, 0.9192, 0.9199], ["H", "2i", 0.254, 0.7684, 0.8504], ["H", "2i", 0.274, 0.788, 0.288], ["H", "2i", 0.3136, 0.1614, 0.0774], ["H", "2i", 0.3437, 0.0713, 0.743], ["H", "2i", 0.377, 0.679, 0.418], ["H", "2i", 0.3848, 0.19, 0.5253], ["H", "2i", 0.3965, 0.9258, 0.6673], ["H", "2i", 0.4785, 0.7567, 0.0315], ["O", "2i", 0.1481, 0.0161, 0.1489], ["O", "2i", 0.3583, 0.537, 0.1723], ["O", "2i", 0.4551, 0.6257, 0.6189], ["N", "2i", 0.0163, 0.7301, 0.005], ["N", "2i", 0.3324, 0.6842, 0.3443], ["S", "2i", 0.4608, 0.5348, 0.2759], ["Cl", "2i", 0.2207, 0.1191, 0.4083]]}}, "measured": ["Measured at 294 K: a = 8.487 Å, b = 8.773 Å, c = 10.457 Å, α = 73.71°, β = 85.28° and γ = 63.39° (Acta Crystallographica E, 2012; COD 2237042). The relaxed volume is 7.0% smaller. In the measured cell, the relaxed fractional coordinates put every atom but H within 0.20 Å of its measured place, and every H within 0.30 Å. A measured place of H is often rough, above all where it was found with X-rays, which hardly see H and put it too near the atom that it is bonded to."], "notes_on_the_results": {"notes": ["DFT reaches this structure both by itself and after a learned potential has taken the relaxation's first steps. No distortion of lower symmetry was looked for, except any that an order of spins or orbitals brings, so the crystal may be unstable against one.", "Its volume ends 7% smaller than in the measured structure from which it began. The calculation leaves out thermal and zero-point expansion.", "The strongest bonds, judged by their lengths, form separate C₁₁H₁₅O₃N₂SCl groups, and the shortest contact between those is H–O at 1.79 Å. Between atoms other than H it is O–N at 2.81 Å.", "No moments survive from a start with parallel spins.", "The band gap is indirect, from Γ to the zone-boundary point k = (0.5, 0, −0.5). The least direct gap lies at the zone-boundary point k = (0.5, 0, −0.5). Here k is in the reciprocal axes of the conventional cell."]}, "run_times": {"relaxation_and_ground_state": ["The learned potential PET-MAD, first guess at the structure, which DFT may not use (66 atoms): 48 s on 4 vCPUs (Intel Xeon).", "r²SCAN+rVV10 single point, 2 runs (66 atoms, 18 k-points, spin-polarised): 15 to 17 s each on 16 vCPUs (AMD EPYC).", "r²SCAN+rVV10 relaxation, 5 runs (66 atoms): from 8 s (18 k-points, 2 steps) to 51 s (18 k-points, 15 steps) on 16 vCPUs (AMD EPYC), summing to 1.9 min.", "r²SCAN+rVV10 single point with band energies, 2 runs (66 atoms, 18 k-points): 11 s (bands at 31 k-points) and 27 s (bands at 97 k-points) on 16 vCPUs (AMD EPYC).", "Together these used 53 vCPU-minutes."]}}